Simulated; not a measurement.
{"formula": "GdMg2Ag", "space_group": "Fm-3m", "property": "magnetic ground state among collinear orders", "method": {"name": "r²SCAN", "program": "dft", "known_error": "On compounds whose moments are Gd's in our tests, it told rightly whether a magnet has a net moment or is an antiferromagnet in 74 of 88, and gave a net moment to 14 of the 68 antiferromagnets. Its competing phases and elements may have used one too. Put on one zero, their energies agreed within 0.13 meV per atom in nine of ten, but about one magnetic run in fifty ended in another state."}, "notes": ["The moments are spins alone, and a site's is that within a sphere whose radius is about 0.4 of its atom's shortest bond.", "A real form can lie above another if it is made at high pressure or temperature. DFT can also misrank two forms, as r²SCAN puts rutile above anatase, and hcp Co above bcc.", "r²SCAN can choose the wrong magnetic order in a metal."], "caution": "Some of these results are doubtful; see the notes after them.", "structure": {"cell": {"a": 7.062}, "sites": [["Gd", "4a", 0, 0, 0], ["Mg", "8c", 0.25, 0.25, 0.25], ["Ag", "4b", 0.5, 0.5, 0.5]], "relaxed_in": "r²SCAN", "starting_structure": "a calculated one from the Materials Project"}, "values": {"magnetic_order": "antiferromagnetic", "kind_of_order_is_decided_in_this_method": true, "net_moment_μB_per_formula_unit": 0.0, "site_moments_μB": {"Gd": [7.37, -7.37]}, "list_of_orders": [{"order": "the ground state's order (spins opposed in 2/3 of the Gd–Gd pairs at 4.99 Å and none at 7.06 Å)", "energy_meV_per_magnetic_atom": -70}, {"order": "spins opposed in 2/3 of the Gd–Gd pairs at 4.99 Å and 1/3 at 7.06 Å", "energy_meV_per_magnetic_atom": -68}, {"order": "spins opposed in half of the Gd–Gd pairs at 4.99 Å and all at 7.06 Å", "energy_meV_per_magnetic_atom": -54}, {"order": "parallel spins", "energy_meV_per_magnetic_atom": 0}]}, "ground_state": {"method": "r²SCAN", "program": "dft", "energy_above_hull_meV_per_atom": 134}, "notes_on_the_results": {"notes": ["By their coarse meshes of k-points, the list's energies can be several meV off.", "Another structure of this formula, one from Alexandria in space group Cmcm, lies 131 meV per atom below the crystal.", "Spins are opposed in 2/3 of the Gd–Gd pairs at 4.99 Å and in none at 7.06 Å. The spins form alternating (100) layers, 3.5 Å apart.", "This is the lowest state found from four collinear starts. The list's distances and energies, per Gd, are from rougher runs with fewer k-points, on the structure relaxed from parallel spins. With the two compared states relaxed and with the full k-points, this state lies 68 meV per Gd below parallel spins.", "In its magnetic order, a distortion strains the crystal by up to 1.4%, which is averaged out in the structure that is given."]}}